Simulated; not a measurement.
{"formula": "Na2GaVF8", "space_group": "Cmmm", "property": "magnetocrystalline anisotropy and orbital moments", "method": {"name": "r²SCAN with spin–orbit coupling, in the projected form, by second variation", "program": "dft", "known_error": "Our tests hardly cover such a crystal, and so don't give its error. r²SCAN has no unique form for spins that can tilt. On 60 random magnets with small cells, in the DFT code but with older PAW data and coarser k-meshes, the spin–orbit part in its multicollinear form, which we trust less, differed from the projected form's by a median of 21%, and had the other sign for 6. In the projected form, second variation came within 10% of self-consistent runs for 56 of the 58 of those that had both."}, "notes": ["These values belong to the calculated collinear order, which may well not be the real one, and another order would have others.", "The anisotropy is for 0 K, and includes the dipolar energy. We haven't tested the orbital moments against measurements.", "The remaining notes are on the crystal's structure and ground state.", "In our tests on five chlorides and bromides, the gap in r²SCAN with a U was up to 1.5 eV too narrow. We have tested no fluoride, whose gap may be several eV too narrow.", "r²SCAN+U can choose the wrong magnetic order, or give one to a crystal that really has none."], "caution": "Some of these results are doubtful; see the notes after them.", "structure": {"cell": {"a": 6.855, "b": 7.12, "c": 6.197}, "sites": [["Na", "4k", 0, 0, 0.2463], ["Ga", "2b", 0.5, 0, 0], ["V", "2c", 0.5, 0, 0.5], ["F", "4g", 0.2342, 0, 0], ["F", "4h", 0.2268, 0, 0.5], ["F", "8n", 0, 0.3253, 0.2452]], "relaxed_in": "r²SCAN+U (U = 1 eV on V)", "starting_structure": "a calculated one from the Alexandria database"}, "values": {"anisotropy_constant_MJ_per_m3": 0.06, "anisotropy_energy_meV_per_magnetic_atom": 0.056, "easy_axis": "a", "hard_axis": "b", "direction_is_clear_of_the_known_error": null, "spin_magnetisation_T": 0.15, "orbital_moments_μB": {"spins along a": {"V": -0.045}, "spins along c": {"V": -0.031}}}, "ground_state": {"method": "r²SCAN+U", "program": "dft", "energy_above_hull_meV_per_atom": 25, "magnetic_order": "ferromagnetic", "kind_of_order_is_decided_in_this_method": false}, "notes_on_the_results": {"notes": ["These values may be far off, even in sign, since it is an insulator whose V has 2 of one spin's d orbitals, and none of the other's, over 80% full.", "Spin–orbit coupling is added to the collinear state by second variation. In r²SCAN the spin moments within atomic spheres are V 1.49 μB. This calculation leaves out the U, so its moments and gap differ from the ground state's. Without spin–orbit coupling, and on a rough k-mesh, the gap is about 1.1 eV.", "The easiest direction comes out as a. Spins along c cost 0.056 meV per magnetic atom more, and along b, the hardest, 0.153. The barrier between the first two is K = 0.060 MJ/m³. In our tests on insulators semilocal functionals have missed by as much as this K, so which direction is easiest is in some doubt.", "In meV per magnetic atom, the energy along c less that along a is made of +0.054 from spin–orbit coupling in second variation and +0.002 from the dipolar fields between the atoms (without a sample's shape). Half the change in each element's spin–orbit energy is Na +0.000, Ga +0.001, V +0.039, F +0.014. That splits what two elements cause together equally between them, and would add up to the first part if second order were exact.", "Orbital moments are means over a site's atoms, projected on orthogonalised (Löwdin) atomic orbitals, in second variation, and positive where parallel to the atom's spin.", "The anisotropy field 2|K|/M would be 0.98 T and the hardness 1.78, but no field, magnetic hardness or energy product is given as a value where μ₀M is under 0.2 T.", "The dipolar part is summed over the spin density of the run without spin–orbit coupling. It leaves out each atom's field on itself, taking an atom to be all the points that lie nearest to it. With touching spheres as the atoms, it would be −0.001 meV per magnetic atom, in place of +0.002.", "In its projected form, r²SCAN sees the spin density only along the direction that is being tested, so a tilt of the spins away from that direction has no exchange field.", "The finest k-mesh has 512 points, with a smearing of 0.05 eV. The directions are compared by their free energies at that smearing. The PAW data and the cutoff, of 627 eV, are the defaults of the DFT code.", "The remaining notes are on the crystal's structure and ground state.", "The magnetic order is undecided, since the lowest states are too close to rank with confidence."]}, "run_times": {"this_property": ["r²SCAN single point (12 atoms, 64 k-points, spin-polarised): 19 s on 4 vCPUs (Intel Xeon).", "NumPy and SciPy, dipolar sum over the spin density: 9 s on 4 vCPUs (Intel Xeon).", "r²SCAN single point with force-theorem magnetic anisotropy, continued from the converged state, 2 runs (12 atoms, 64 k-points, spin-polarised): 42 s and 93 s (512-point k-mesh for the non-self-consistent bands) on 4 vCPUs (Intel Xeon).", "Together these used 11 vCPU-minutes."]}}